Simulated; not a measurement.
{"formula": "Ti3Mo2Ga", "space_group": "Cmmm", "property": "relaxed structure and formation energy", "method": {"name": "r²SCAN", "program": "dft", "known_error": "On alloys and other crystals with few anions or none in our tests, it missed measured formation enthalpies by 0.05 eV per atom and volumes by 1.5% on average. Its competing phases and elements may have used any of our builds. Put on one zero, their energies agreed within 0.13 meV per atom in nine of ten, but about one magnetic run in fifty ended in another state."}, "notes": ["A learned potential took the relaxation's first steps, and DFT finished it. No distortion of lower symmetry was looked for, except any that an order of spins or orbitals brings, so the crystal may be unstable against one.", "The hull is built from a list of measured and predicted phases of these elements, in the same method. Most of those were relaxed by a learned potential and then loosely by DFT, which in a few left the potential's cell as it was.", "In our tests the cohesive energies of 22 transition metals missed by 0.4 eV per atom on average, and a compound carries its elements' errors in proportion.", "The states at the Fermi level are averaged over about 0.1 eV.", "A label such as Ti1 counts that element's sites, in the structure's order.", "The formation energy is relative to ω-Ti (lower in r²SCAN than its usual form), bcc Mo and α-Ga.", "Our list of phases has no other structure of this formula, so none was compared."], "structure": {"cell": {"a": 4.503, "b": 13.504, "c": 6.224}, "sites": [["Ti", "4k", 0, 0, 0.2402], ["Ti", "8n", 0, 0.3357, 0.2407], ["Mo", "2b", 0.5, 0, 0], ["Mo", "2c", 0.5, 0, 0.5], ["Mo", "4i", 0, 0.1679, 0], ["Ga", "4j", 0, 0.1588, 0.5]], "relaxed_in": "r²SCAN", "before_relaxation": {"source": "a calculated one from the Alexandria database", "space_group": "Cmmm", "cell": {"a": 4.529, "b": 13.486, "c": 6.275}, "sites": [["Ti", "4k", 0, 0, 0.2401], ["Ti", "8n", 0, 0.3364, 0.2406], ["Mo", "2b", 0.5, 0, 0], ["Mo", "2c", 0.5, 0, 0.5], ["Mo", "4i", 0, 0.168, 0], ["Ga", "4j", 0, 0.1599, 0.5]]}}, "values": {"formation_energy_eV_per_atom": -0.279, "energy_above_hull_meV_per_atom": 44, "cohesive_energy_eV_per_atom": 4.97, "band_gap_eV": 0.0, "states_at_fermi_level_per_eV_per_atom": 0.91, "unenhanced_sommerfeld_coefficient_mJ_per_K2_per_mol_of_atoms": 2.14, "density_g_per_cm3": 7.11, "volume_Å3_per_atom": 15.77, "magnetic_order": "none", "dimensions_of_bonding": 3, "is_polar": false, "nearest_neighbours_Å": {"Ti–Mo": 2.68, "Ti–Ga": 2.69}, "neighbours": {"Ti1": "2 Ga at 2.69 Å, 6 Mo (2 at 2.70, 2 at 2.72 and 2 at 2.77 Å) and 6 Ti (1 at 2.99, 4 at 3.16 and 1 at 3.23 Å)", "Ti2": "5 Mo at 2.68 to 2.74 Å, 3 Ga (2 at 2.77 and 1 at 2.88 Å) and 6 Ti (1 at 3.00, 2 at 3.16 and 3 at 3.23 Å)", "Mo1": "8 Ti (4 at 2.68 and 4 at 2.70 Å) and 6 Mo (2 at 3.11 and 4 at 3.20 Å)", "Mo2": "8 Ti (4 at 2.74 and 4 at 2.77 Å), 4 Ga at 3.11 Å and 2 Mo at 3.11 Å", "Mo3": "8 Ti (4 at 2.70 and 4 at 2.72 Å), 2 Ga at 3.11 Å and 4 Mo (2 at 3.16 and 2 at 3.20 Å)", "Ga": "8 Ti (2 at 2.69, 4 at 2.77 and 2 at 2.88 Å) and 4 Mo at 3.11 Å"}, "shortest_distances_of_other_pairs_Å": {"Ga–Ga": 3.34}, "lowest_mixture_of_other_formulas": [{"formula": "Ti2MoGa", "space_group": "Cmcm", "share_of_atoms": 0.667, "formation_energy_eV_per_atom": -0.426, "structure_is_from": "our own calculations"}, {"formula": "Ti3Mo2", "space_group": "R-3m", "share_of_atoms": 0.208, "formation_energy_eV_per_atom": -0.101, "structure_is_by_analogy": true}, {"formula": "TiMo2", "space_group": "I4/mmm", "share_of_atoms": 0.125, "formation_energy_eV_per_atom": -0.147, "structure_is_from": "OQMD"}], "energy_above_that_mixture_meV_per_atom": 44}, "notes_on_the_results": {"notes": ["No lower state came from starting with parallel or opposed spins."]}, "run_times": {"relaxation_and_ground_state": ["The learned potential PET-MAD, first guess at the structure, which DFT may not use (12 atoms): 13 s on 4 vCPUs (AMD EPYC).", "r²SCAN single point, 18 runs (12 atoms): from 9 s (162 k-points, light settings) to 31 s (162 k-points, spin-polarised, light settings) on 4 vCPUs (AMD EPYC), summing to 5.7 min.", "r²SCAN single point, 4 runs: from 9 s (12 atoms, 480 k-points) to 15 s (24 atoms, 100 k-points, spin-polarised, light settings) on 16 vCPUs (AMD EPYC), summing to 52 s.", "r²SCAN relaxation (12 atoms, 192 k-points, 8 steps): 16 s on 16 vCPUs (AMD EPYC).", "r²SCAN single point with band energies (12 atoms, 240 k-points, bands at 214 k-points): 13 s on 16 vCPUs (AMD EPYC).", "Together these used 45 vCPU-minutes."]}}